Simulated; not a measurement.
{"formula": "Bi2O2Se", "space_group": "I4/mmm", "property": "relaxed structure and ground state", "method": {"name": "LAK", "program": "VASP 6.6.1", "in_general": "The crystal is relaxed with density functional theory in VASP, a plane-wave PAW code, using LAK, a meta-GGA functional, with spin. DFT starts from a learned potential's guess (PET-MAD or PET-OMat) where that lies near the starting structure, and from the starting structure too where the guess goes far. A few collinear magnetic orders are tried wherever a moment survives, and the relaxation keeps the starting symmetry unless such an order lowers it. All this is at 0 K, for perfectly ordered crystals, without zero-point energy, spin–orbit coupling, a Hubbard U or long-range dispersion forces. VASP gives the energies, forces and stresses, and our own optimiser moves the atoms and the cell, with the stress corrected for the finite cutoff.", "caveats": ["Spin–orbit coupling, which is left out, may narrow or close this gap. In our tests on 266 insulators with bismuth, pooled over methods from PBE and r²SCAN to hybrids and G₀W₀, it took 0.45 eV off the gap in the median, and up to 1.7."]}, "structure": {"cell": {"a": 3.954, "c": 12.61}, "sites": [["Bi", "4e", 0, 0, 0.3503], ["O", "4d", 0, 0.5, 0.25], ["Se", "2a", 0, 0, 0]], "relaxed_in": "LAK", "starting_structure": "a calculated one from the Materials Project", "before_relaxation": {"space_group": "I4/mmm", "cell": {"a": 3.891, "c": 12.249}, "sites": [["Bi", "4e", 0, 0, 0.3527], ["O", "4d", 0, 0.5, 0.25], ["Se", "2a", 0, 0, 0]]}}, "values": {"volume_Å3_per_atom": 19.72, "density_g_per_cm3": 8.91, "formation_energy_eV_per_atom": -0.995, "band_gap_eV": 0.89, "least_direct_gap_eV": 1.73, "magnetic_order": "none"}, "notes_on_the_results": {"notes": ["Relaxed Bi₂O₂Se: space group I4/mmm, 5 atoms in the primitive cell, 19.72 Å³ per atom, 8.91 g/cm³", "Neighbours: Bi has 4 O at 2.35 Å and 4 Se at 3.37 Å. O has 4 Bi at 2.35 Å. Se has 8 Bi at 3.37 Å. The shortest Bi–Bi distance is 3.77 Å.", "Formation energy: −0.995 eV per atom, from rhombohedral Bi (space group R-3m), O₂ molecules and trigonal Se (space group P3_121).", "Magnetism: no moments survive from a start with parallel spins.", "Band gap (LAK): 0.89 eV, indirect, from a point near k = (0.53, 0, 0) to Γ. The least direct gap is 1.73 eV, at Γ. Spin–orbit coupling, which is left out, may narrow or close this gap. In our tests on 266 insulators with bismuth, pooled over methods from PBE and r²SCAN to hybrids and G₀W₀, it took 0.45 eV off the gap in the median, and up to 1.7. Here k is in the reciprocal axes of the conventional cell."]}, "run_times": {"this_calculation": ["VASP, LAK single point (5 atoms, 75 k-points, spin-polarised, light settings): 62 s on 4 vCPUs (AMD EPYC).", "The learned potential PET-OMat, finite-difference Hessian to precondition DFT's relaxation, 3 runs (5 atoms): 7 to 9 s each on 4 vCPUs (AMD EPYC), summing to 25 s.", "VASP, LAK relaxation, 3 runs (5 atoms): from 2.4 min (100 k-points, 3 steps) to 3.1 min (243 k-points, 3 steps) on 4 vCPUs (AMD EPYC), summing to 8.3 min.", "VASP, LAK single point with band energies (5 atoms, 243 k-points, bands at 144 k-points): 4.0 min on 4 vCPUs (AMD EPYC).", "Together these used 55 vCPU-minutes."]}}